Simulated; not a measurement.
{"guest": "O", "face": "C49-TiSi₂(021)", "about": "O on the face and between the atoms under it. That bears on whether it gathers at the face of a growing film of TiSi2, or is buried in it. The face was cut from the crystal with a = 3.54, b = 13.59, c = 3.57 Å, with Si outermost. By rev-vdW-DF2's static energies this ending would take up more Si even at the film's Si-poor limit, so the real face would probably be partly covered.", "coverage": "8 O atoms in the cell, or 9.8 on each nm². One goes under the face while the others stay on their sites.", "method": "Plane-wave PAW DFT in VASP 6.6.1, with its usual datasets at 450 eV. rev-vdW-DF2 made the structures, from the proposals of the learned potential PET-MAD. RPBE, BEEF-vdW and r²SCAN+rVV10 are single points on those, with all lengths scaled to each one's own lattice. The face is an ideal one, in a small cell with no other defect, and energies are electronic unless they say otherwise. The slab is Ti24Si48, 11.8 Å thick with its lowest 24 atoms held, in a cell of 0.81 nm² by 25.3 Å. Its k-mesh is 2×2 shifted for structures and 4×4 shifted for energies, which are extrapolated from a Gaussian smearing of 0.2 eV, and have a dipole correction. The slab's runs have no spin, and each state was tested for a magnet from one start in rev-vdW-DF2. Against rev-vdW-DF2's, lengths are +0.8% in RPBE, -0.1% in BEEF-vdW, -0.4% in r²SCAN+rVV10. A depth is measured from the surface that a ball of radius 4 Å traces as it rolls over the film's nuclei. An atom is on the face where that is negative, shallow down to 2.37 Å, and deep from there to 4.73 Å.", "search": "PET-MAD relaxed 64 layers on the lone atom's sites, and DFT 3 of them. The layer is the lowest whose atoms all stay apart and on the face. It was then lowered by 1 move of a single atom to a better site on the face. The atom that goes under is PET-MAD's most weakly bound, among those whose removal moves no other by over 0.9 Å, if there are any. PET-MAD relaxed 480 starts of that atom, on the face and under it, and found 88 minima that leave the other atoms on their sites. DFT relaxed the lowest few of each zone. A zone's state is the lowest that ended there. Any structure in which whole planes of the film had slid was set aside, even if lower, since these values are for the unfaulted film. PET-MAD then tried 96 bands between near minima, and 48 pushes of the atom. A top is the highest saddle that DFT converged on the lowest route that was found between two states, and was followed down on both sides. A route may begin at any site on the face whose depth is less than −0.8 Å, since moves along the face are taken to be easier. A lower state or route may exist, and a hop this near the face needn't have the bulk's barrier. Last, as a test, each buried state with a film atom over 0.6 Å off its clean site was shaken at random, by about 0.08 Å an atom, and relaxed again. One such shake can miss an unstable state.", "known_errors": ["Our check against measurements, mostly quoted ones, had only lone atoms in pure metals, with no halogen and only two on a lattice site. It added the interstitials' zero-point energies. For the deepest H's energy against the enthalpy of solution in the bulk, in 14 cases (H), rev-vdW-DF2 was off by a mean 0.11 eV (24% of their mean size), and by 21% in the changes between them, which met our mark. The first figure is 42% in RPBE, 52% in BEEF-vdW and 23% in r²SCAN+rVV10. For the face's state against the deepest, beside the enthalpy of segregation, in 15 cases (C, S, Si and H), rev-vdW-DF2 was off by a mean 0.29 eV (23% of their mean size), and by 56% in the changes between them, which missed our mark. The first figure is 25% in RPBE, 25% in BEEF-vdW and 30% in r²SCAN+rVV10. Those on a lattice site were off by 0.70 eV (50%) and 0.75 eV (79%), against measurements that we had marked beforehand as weak.", "For the barriers against measured ones, most of which are of diffusion in the bulk and were set beside the inner hop's, in 15 cases (C, H, N and O), rev-vdW-DF2 was off by a mean 0.24 eV (18% of their mean size), and by 34% in the changes between them, which missed our mark. The first figure is 17% in RPBE, 19% in BEEF-vdW and 19% in r²SCAN+rVV10.", "In random samples, the differences between a case's states and tops moved by a mean 0.01 eV (1% of their mean size) and at most 0.10 eV, in 174 cases, with two more k-points each way in rev-vdW-DF2. Lone atoms' formation energies then moved by a mean 0.01 eV (1% of their mean size) and at most 0.14 eV, in 171 cases. The Bader charges' grid wasn't tested.", "Our DFT code, a second code with its own datasets, differed on the energies between states and tops by a mean 0.02 eV (1% of their mean size) and at most 0.14 eV, in 122 cases, and in r²SCAN+rVV10 by a mean 0.02 eV (1% of their mean size) and at most 0.15 eV, in 122 cases. It didn't repeat the formation energies.", "On lattice sites, a larger slab moved those differences in rev-vdW-DF2 by a mean 0.11 eV (13% of their mean size) and at most 0.53 eV, in 18 cases, and the formation energies by a mean 0.09 eV (5% of their mean size) and at most 0.59 eV, in 20 cases.", "Between the atoms, a larger slab moved those differences in rev-vdW-DF2 by a mean 0.08 eV (4% of their mean size) and at most 0.37 eV, in 9 cases, and the formation energies by a mean 0.05 eV (4% of their mean size) and at most 0.20 eV, in 9 cases.", "With three times the starts, on the same potential, 1 of 119 states and 1 of 15 tops were new or over 0.05 eV lower."], "states": {"on the face": {"mean_formation_energy_eV": {"from": "H2O less H2, in the gas", "rev-vdW-DF2": -1.31, "RPBE": -0.93, "BEEF-vdW": -1.2, "r²SCAN+rVV10": -1.38, "range": "0.45 eV, 37% of their mean size", "signs": "agree"}, "in_rev-vdW-DF2": {"depth_Å": -0.58, "height_over_the_clean_face's_outermost_atoms_Å": 0.16, "nearest_neighbours_Å": {"Si": [1.72], "Ti": [1.92, 2.13]}, "nearest_other_guest_Å": 2.79, "bader_charge_e": -1.39, "largest_move_of_a_film_atom_Å": 1.53, "strain_energy_of_the_film_without_its_guests_on_the_structures_mesh_eV": 5.37, "wavenumbers_cm-1": "286 348 614", "it_and_its_neighbours_Å": "O 0.00 0.00 0.16; Si 0.99 1.40 -0.01; Ti -1.91 0.01 -0.08; Ti 1.12 -0.99 -1.36; O 0.44 -2.61 1.55; O -0.71 4.61 0.50; O -2.82 1.42 0.72; O -2.18 -1.62 0.78; O 3.84 2.34 0.65; O 1.97 4.63 0.43; O -1.89 -4.01 1.93"}}, "shallow": {"energy_over_that_on_the_face_eV": {"rev-vdW-DF2": 0.64, "RPBE": 0.79, "BEEF-vdW": 0.66, "r²SCAN+rVV10": 0.58, "range": "0.21 eV, 31% of their mean size", "signs": "agree"}, "in_rev-vdW-DF2": {"depth_Å": 0.8, "height_over_the_clean_face's_outermost_atoms_Å": -0.69, "nearest_neighbours_Å": {"Si": [1.71, 1.84], "Ti": [2.1, 2.18]}, "nearest_other_guest_Å": 2.52, "bader_charge_e": -1.62, "largest_move_of_a_film_atom_Å": 1.04, "strain_energy_of_the_film_without_its_guests_on_the_structures_mesh_eV": 4.67, "wavenumbers_cm-1": "351 431 703", "it_and_its_neighbours_Å": "O 0.00 0.00 -0.69; Si 0.56 0.37 0.88; Si -0.01 0.97 -2.25; Ti 0.71 -1.79 -1.54; Ti -2.14 -0.06 -1.09; O 2.22 0.26 0.68; O 4.14 -1.82 0.54; O -1.18 4.19 0.69; O 0.06 1.88 1.02; O -0.56 -3.70 0.98; O -2.38 -1.55 0.41; O -0.12 -0.91 1.65"}}, "deep": {"energy_over_that_on_the_face_eV": {"rev-vdW-DF2": 2.26, "RPBE": 2.36, "BEEF-vdW": 2.36, "r²SCAN+rVV10": 2.34, "range": "0.10 eV, 4% of their mean size", "signs": "agree"}, "in_rev-vdW-DF2": {"depth_Å": 3.05, "height_over_the_clean_face's_outermost_atoms_Å": -3.72, "nearest_neighbours_Å": {"Si": [1.69, 1.8], "Ti": [1.99]}, "nearest_other_guest_Å": 4.49, "bader_charge_e": -1.63, "largest_move_of_a_film_atom_Å": 1.01, "strain_energy_of_the_film_without_its_guests_on_the_structures_mesh_eV": 5.12, "wavenumbers_cm-1": "241 426 679", "it_and_its_neighbours_Å": "O 0.00 0.00 -3.72; Si -1.55 0.30 -3.12; Si 0.55 1.07 -5.05; Ti 1.05 -1.60 -4.25; O -3.56 2.60 0.79; O -1.70 0.46 0.65; O -3.76 -2.65 0.61; O 3.06 3.48 0.49; O 2.96 -1.52 0.84; O 1.19 0.65 0.57; O 3.52 1.14 1.75"}}}, "barriers": {"rates": "By transition-state theory for one atom, at kT/h over the highest in free energy of the top and the two states, with no tunnelling or count of equivalent paths. Only that atom vibrates, harmonically and as in rev-vdW-DF2, with modes under 50 cm⁻¹ raised to that. At a top it has the two modes across its own motion.", "°C": [200, 300, 400], "from the face to the shallow state": {"route": "PET-MAD's route has 2 saddles, of which DFT tried the highest 2. DFT tried the tops of 3 routes.", "inward": {"no_single_barrier_or_rate": "On PET-MAD the route passes a minimum 1.0 eV under this state, at a depth of 0.5 Å, from which it has to climb 1.5 eV. If it is that deep, it would hold the atom, and the top's height wouldn't give the time that this way takes.", "top_over_this_state_eV": {"rev-vdW-DF2": 1.02, "RPBE": 1.11, "BEEF-vdW": 1.02, "r²SCAN+rVV10": 0.94, "range": "0.17 eV, 17% of their mean size"}}, "outward": {"no_single_barrier_or_rate": "In rev-vdW-DF2 on the structures' mesh, the route passes a minimum 1.01 eV under this state, at a depth of 0.6 Å, from which it has to climb 1.37 eV. That minimum would hold the atom, and the top's height wouldn't give the time that this way takes.", "top_over_this_state_eV": {"rev-vdW-DF2": 0.38, "RPBE": 0.32, "BEEF-vdW": 0.37, "r²SCAN+rVV10": 0.36, "range": "0.06 eV, 17% of their mean size"}}, "top_in_rev-vdW-DF2": {"depth_Å": -0.74, "height_over_the_clean_face's_outermost_atoms_Å": 0.32, "nearest_neighbours_Å": {"Si": [1.68, 2.03], "Ti": [2.06]}, "nearest_other_guest_Å": 2.35, "bader_charge_e": -1.49, "largest_move_of_a_film_atom_Å": 0.96, "strain_energy_of_the_film_without_its_guests_on_the_structures_mesh_eV": 3.48, "wavenumbers_cm-1": "424 609", "it_and_its_neighbours_Å": "O 0.00 0.00 0.32; Si 1.41 0.88 0.05; Si -1.09 1.69 0.61; Ti -0.90 0.02 -1.53; O 0.54 2.25 0.74; O 2.64 0.04 0.65; O 0.44 -3.05 0.56; O -2.06 3.04 0.46; O -2.13 -1.85 0.74; O -4.18 0.18 0.48; O -1.89 0.76 1.76"}, "minima_on_its_two_sides_in_rev-vdW-DF2": {"outer": {"is": "on the face", "depth_Å": -0.87, "eV_against_the_top_on_the_structures_mesh": -0.64}, "inner": {"is": "on the face", "depth_Å": -0.71, "eV_against_the_top_on_the_structures_mesh": -0.01}}}, "from the shallow state to the deep state": {"route": "PET-MAD's route has 5 saddles, of which DFT tried the highest 2.", "inward": {"barrier_eV": {"rev-vdW-DF2": 1.64, "RPBE": 1.62, "BEEF-vdW": 1.76, "r²SCAN+rVV10": 1.83, "range": "0.21 eV, 12% of their mean size"}, "rev-vdW-DF2_zero_point_change_to_the_top_eV": -0.03, "rev-vdW-DF2_prefactor_at_300_°C_per_s": "8.3e+12", "log10_rate_constant_per_s": {"rev-vdW-DF2": [-4.3, -1.2, 0.9], "RPBE": [-4.1, -1.1, 1.0], "BEEF-vdW": [-5.6, -2.3, 0.0], "r²SCAN+rVV10": [-6.3, -2.9, -0.5], "range": [2.2, 1.8, 1.5]}}, "outward": {"no_single_barrier_or_rate": "On PET-MAD the route passes a minimum 1.4 eV under this state, at a depth of 1.0 Å, from which it has to climb 0.5 eV. If it is that deep, it would hold the atom, and the top's height wouldn't give the time that this way takes.", "top_over_this_state_eV": {"rev-vdW-DF2": 0.03, "RPBE": 0.05, "BEEF-vdW": 0.06, "r²SCAN+rVV10": 0.07, "range": "0.04 eV, of values near zero"}}, "top_in_rev-vdW-DF2": {"depth_Å": 2.91, "height_over_the_clean_face's_outermost_atoms_Å": -3.49, "nearest_neighbours_Å": {"Si": [1.73, 1.91, 2.04], "Ti": [2.01]}, "nearest_other_guest_Å": 4.28, "bader_charge_e": -1.67, "largest_move_of_a_film_atom_Å": 1.02, "strain_energy_of_the_film_without_its_guests_on_the_structures_mesh_eV": 5.18, "wavenumbers_cm-1": "358 607", "it_and_its_neighbours_Å": "O 0.00 0.00 -3.49; Si -1.66 0.28 -3.12; Si 0.38 1.06 -5.04; Ti 0.87 -1.63 -4.28; Si 1.52 0.12 -2.14; O -3.76 2.63 0.77; O -1.93 0.48 0.70; O -3.96 -2.63 0.60; O 2.87 3.50 0.49; O 2.77 -1.51 0.84; O 1.01 0.67 0.61; O 3.35 1.16 1.75"}, "minima_on_its_two_sides_in_rev-vdW-DF2": {"outer": {"is": "shallow", "depth_Å": 1.93, "eV_against_the_top_on_the_structures_mesh": -0.72}, "inner": {"is": "deep", "depth_Å": 3.06, "eV_against_the_top_on_the_structures_mesh": -0.03}}}}, "doubts": ["Some of these results are doubtful; see the notes after them."], "notes_on_the_results": {"doubts": ["The layer has rebuilt the face, with one of the film's atoms 1.5 Å off its clean site. The film's sites are counted from that form, and other such forms may be lower.", "The shallow state has a whole plane of the film shifted sideways by 0.3 Å, so its energy may depend on the slab's size.", "The shallow state isn't the lowest that was found. A structure with a further guest on another site lies 1.01 eV lower, in rev-vdW-DF2 on the structures' mesh, and such structures weren't sought for themselves.", "The deep state has a whole plane of the film shifted sideways by 0.3 Å, so its energy may depend on the slab's size.", "The top before the deep state has a whole plane of the film shifted sideways by 0.3 Å, so its energy may depend on the slab's size."]}, "run_times": ["rev-vdW-DF2 single points on a crystal at several volumes in VASP (6 atoms): 1,139 s on 16 vCPUs (AMD EPYC).", "RPBE single points on a crystal at several volumes in VASP (6 atoms): 303 s on 16 vCPUs (Intel Xeon).", "BEEF-vdW single points on a crystal at several volumes in VASP (6 atoms): 1,017 s on 16 vCPUs (AMD EPYC).", "r²SCAN+rVV10 single points on a crystal at several volumes in VASP (6 atoms): 1,072 s on 16 vCPUs (AMD EPYC).", "a search with the learned potential PET-MAD, 11 runs (72 to 80 atoms): 24 to 8,400 s each on 16 vCPUs (AMD EPYC, Intel Xeon).", "rev-vdW-DF2 relaxation of a slab in VASP, with the learned potential PET-MAD choosing the steps, 25 runs (72 to 80 atoms): 388 to 2,225 s each on 16 vCPUs (AMD EPYC, Intel Xeon).", "rev-vdW-DF2 single point on a slab in VASP, with Bader's charges by critic2, 9 runs (72 to 80 atoms): 879 to 4,003 s each on 16 vCPUs (AMD EPYC, Intel Xeon).", "RPBE, BEEF-vdW and r²SCAN+rVV10 single points on a slab in VASP, 6 runs (72 to 80 atoms): 4,184 to 7,365 s each on 16 vCPUs (AMD EPYC, Intel Xeon).", "rev-vdW-DF2 test for spin in VASP (72 atoms): 1,034 s on 16 vCPUs (Intel Xeon).", "rev-vdW-DF2 test for spin, force constants of a guest, and single point without it in VASP, 5 runs (80 atoms): 1,416 to 6,062 s each on 16 vCPUs (AMD EPYC).", "rev-vdW-DF2 search for a saddle in VASP, with the learned potential PET-MAD choosing the steps, 9 runs (80 atoms): 946 to 2,248 s each on 16 vCPUs (AMD EPYC, Intel Xeon).", "rev-vdW-DF2 relaxations from a saddle's two sides in VASP, with the learned potential PET-MAD choosing the steps, 3 runs (80 atoms): 1,005 to 1,730 s each on 16 vCPUs (AMD EPYC).", "rev-vdW-DF2 band between two minima in VASP, with the learned potential PET-MAD choosing the steps, 2 runs (80 atoms): 10,504 to 13,440 s each on 32 vCPUs (AMD EPYC).", "rev-vdW-DF2 relaxation of a molecule, and its single points in four functionals, in VASP, 2 runs (2 to 3 atoms): 132 to 209 s each on 16 vCPUs (AMD EPYC)."]}